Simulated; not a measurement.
{"formula": "Pd4Au2Ga", "space_group": "P1", "property": "Mössbauer parameters", "of": {"nucleus": "197Au"}, "method": {"name": "r²SCAN", "program": "dft", "known_error": "Those of linear gold(I) were 11 to 38% too small, and those of square-planar gold(III) up to 1.9 mm/s off, most of all where the measured one is near zero."}, "notes": ["Spin–orbit coupling is left out, which can move the gradients at and beside Au. In our tests it moved some heavy elements' by next to nothing, and Bi's in Bi₂Se₃ by over half.", "Where the asymmetry is near 1, the signs and Vzz's axis say little."], "caution": "Some of these results are doubtful; see the notes after them.", "structure": {"cell": {"a": 5.523, "b": 6.599, "c": 7.129, "alpha": 113.48, "beta": 101.48, "gamma": 103.37}, "sites": [["Pd", "1a", 0, 0, 0], ["Pd", "1a", 0.0223, 0.214, 0.7415], ["Pd", "1a", 0.0944, 0.7669, 0.5744], ["Pd", "1a", 0.2, 0.3318, 0.4469], ["Pd", "1a", 0.2982, 0.8779, 0.2739], ["Pd", "1a", 0.5048, 0.0154, 0.9882], ["Pd", "1a", 0.5831, 0.5748, 0.8655], ["Pd", "1a", 0.7042, 0.3346, 0.4703], ["Au", "1a", 0.4071, 0.4373, 0.1544], ["Au", "1a", 0.6036, 0.7739, 0.5909], ["Au", "1a", 0.8051, 0.9017, 0.2959], ["Au", "1a", 0.9033, 0.4393, 0.1336], ["Ga", "1a", 0.1052, 0.6293, 0.851], ["Ga", "1a", 0.4649, 0.1494, 0.6822]], "relaxed_in": "r²SCAN", "starting_structure": "a calculated one from the Alexandria database"}, "values": {"sites": {"Au1": {"isomer_shift_mm_per_s": null, "quadrupole_splitting_mm_per_s": -0.45, "Vzz_1e21_V_per_m2": -4.07, "asymmetry": 0.49, "Vzz_axis": "at 17° to its shortest bond (to Au)"}, "Au2": {"isomer_shift_mm_per_s": null, "quadrupole_splitting_mm_per_s": 0.49, "Vzz_1e21_V_per_m2": 4.54, "asymmetry": 0.29, "Vzz_axis": "at 20° to its shortest bond (to Ga)"}, "Au3": {"isomer_shift_mm_per_s": null, "quadrupole_splitting_mm_per_s": 0.21, "Vzz_1e21_V_per_m2": 1.73, "asymmetry": 0.89, "Vzz_axis": "at 46° to its shortest bond (to Pd)"}, "Au4": {"isomer_shift_mm_per_s": null, "quadrupole_splitting_mm_per_s": 0.7, "Vzz_1e21_V_per_m2": 5.74, "asymmetry": 0.98}}}, "ground_state": {"method": "r²SCAN", "program": "dft", "energy_above_hull_meV_per_atom": 44, "magnetic_order": "none"}, "notes_on_the_results": {"notes": ["The parameters are for atoms at rest. Velocities are for the γ ray of 77.3 keV. The splitting has the sign of eQVzz, for the ground level's tabulated quadrupole moment Q of +547 mb (Stone, IAEA, INDC(NDS)-0833, 2021). A site's number counts its element's sites in the structure's order.", "At Au1 the isomer shift comes out as +0.31 mm/s.", "At Au2 the isomer shift comes out as +0.85 mm/s.", "At Au3 the isomer shift comes out as +0.82 mm/s.", "At Au3, a coarser mesh of k-points changes the quadrupole splitting by 0.04 mm/s.", "At Au4 the isomer shift comes out as +0.61 mm/s.", "At Au4 the asymmetry is so near 1 that the quadrupole splitting and Vzz have no sign.", "By Löwdin's projections in the DFT code, Au1's d orbitals hold 9.72 electrons, and dxy + dx²−y² − (dxz + dyz)/2 − dz² is +0.02, with z along the axis of Vzz; Au2's d orbitals hold 9.70 electrons, and dxy + dx²−y² − (dxz + dyz)/2 − dz² is +0.03, with z along the axis of Vzz; Au4's d orbitals hold 9.72 electrons, and dxy + dx²−y² − (dxz + dyz)/2 − dz² is +0.01, with z along the axis of Vzz. These counts move charge from anions to cations, so they compare only between sites with like neighbours, and to about 0.03 electron. A positive imbalance makes Vzz more positive, but uneven p orbitals, which aren't counted, often outweigh it.", "The isomer shift is against a source in Pt, from the density at the nucleus by a straight line that is fitted to the measured shifts of 12 sites. It misses those by nearly a fifth of their range, so the shift isn't given as a value."]}, "run_times": {"this_property": ["r²SCAN single point with electric field gradients (14 atoms, 960 k-points): 88 s on 16 vCPUs (Intel Xeon).", "r²SCAN single point with electric field gradients on a coarser k-mesh as a check (14 atoms, 432 k-points): 1.8 min on 16 vCPUs (Intel Xeon).", "r²SCAN single point (14 atoms, 432 k-points): 1.7 min on 16 vCPUs (Intel Xeon).", "Together these used 79 vCPU-minutes."]}}